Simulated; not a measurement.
{"material": "amorphous Ge₃₈Te₆₂", "family": "infrared chalcogenide glasses", "design": {"base": "Te", "second": "Ge", "second_percent": 38, "third": null, "third_percent": 0, "fourth": null, "fourth_percent": 0}, "nominal_atomic_percent": {"Ge": 38.0, "Te": 62.0}, "method": "A learned potential (a NEP) cooled 6 melts of about 100 atoms (starting temperature 1200 K) at 0.7 to 2.1 K/ps, under 0.3 GPa, and another, PET-MAD, annealed them. r²SCAN+rVV10 then relaxed each glass's atoms and volume at 0 K. The melts were cooled under a load, which was chosen to bring six trial glasses near their measured densities. So fast a quench leaves more disorder than a real glass has, and the composition may really crystallise or unmix. The cells were relaxed in r²SCAN+rVV10 at one k-point, without spin, first by VASP and then more tightly by our DFT code, which moved a cell's atoms by up to 0.84 Å. The density, the neighbours, the spectrum and HSE06's levels are our DFT code's, of the cells as it left them. The moduli, the formation energy and any dielectric constant are VASP's, of the cells as VASP had left them. A cell counts as relaxed if no force is over 0.15 eV/Å. A learned potential proposes how the ions follow a strain or a field, and directions in which it slides are pinned. That can leave one cell's modulus a fifth too high. The moduli are Voigt's averages, an upper bound. Neighbours are counted within 0.4 Å of the sum of their covalent radii but not across four-membered rings, and their means are over the atoms. The mean bond length averages each kind of bond's median. The formation energy is from the elements' crystals and molecules, whose runs had their own cutoff and k-meshes, with no correction. The electrons' responses are plain r²SCAN's. The spectrum is our DFT code's, of independent electrons on a 2×2×2 mesh, with the empty bands raised by HSE06's shift. Tauc's line is fitted where α is 100,000 to 400,000 per cm. The index is at 1550 nm, from that spectrum alone. The index leaves out the defects' absorption, below the Tauc gap or under 0.25 eV in r²SCAN. A nearly gapless cell's index can be a fifth from the others'. The gap between a cell's HSE06 levels is left out where its gap at Γ in r²SCAN+rVV10 is under 0.25 eV, as such a cell may have a lower state with spin. In plain r²SCAN the mean gap of the cells whose HSE06 gaps are given is 0.45 eV at Γ, but 0.33 eV on the spectrum's mesh, so a gap at Γ can overstate a cell's band gap.", "check_against_measurements": {"summary": "Against measurements on chalcogenide films and glasses, this method's mean error, and its root-mean-square error in a change, were: density 3% low and 4% (32 cases, and 1 with no value); Young's modulus 14% low and 20% (32 cases); index 7% high and 11% (18 cases); dielectric constant κ 4% high and 24% (8 cases, and 2 with no value); Tauc gap 22% low and 29% (27 cases). Over amorphous materials of all sorts, they were 1% high and 2% for 50 bond lengths, and 1% high and 13% for 53 coordination numbers. Between like materials the Tauc gap did no better than predicting no change. There were too few cases to judge dielectric constant κ. No formation energy or thermal conductivity was compared. The check didn't have our DFT code's relaxation, spectra and levels, so the errors with those are untested.", "properties": {"density": {"bar": "met", "least_change_taken_as_resolved": "10%"}, "Young's modulus": {"bar": "missed, with an error in a change of 20%, against a bar of 13% and 44% for predicting no change", "least_change_taken_as_resolved": "22%"}, "refractive index": {"bar": "missed, with an error in a change of 11%, against a bar of 3.5% and 22% for predicting no change", "least_change_taken_as_resolved": "13%"}, "mean bond length": {"bar": "missed, with an error in a change of 2.7% among films, against a bar of 2% and 22% for predicting no change", "least_change_taken_as_resolved": "4%"}, "mean coordination number": {"bar": "missed, with an error in a change of 13% (15% among films), against a bar of 10% and 69% for predicting no change", "least_change_taken_as_resolved": "17%"}}, "failed": {"Tauc gap, between like materials": "an error in a change of 29%, against a bar of 9% and 24% for predicting no change"}}, "density_g_per_cm3": {"mean": 5.419, "standard_error": 0.061, "cells": 4}, "youngs_modulus_gpa": null, "refractive_index": {"mean": 4.477, "standard_error": 0.057, "cells": 4}, "tauc_gap_ev": {"mean": 0.467, "standard_error": 0.043, "cells": 4}, "mean_coordination": {"mean": 2.77, "standard_error": 0.021, "cells": 4}, "mean_bond_length_angstrom": {"mean": 2.684, "standard_error": 0.005, "cells": 4}, "formation_energy_ev_per_atom": {"mean": 0.059, "standard_error": 0.002, "cells": 4}, "reuss_lower_bound_on_youngs_modulus_gpa": null, "neighbours": {"Ge": {"Ge": {"number": 0.316, "median_distance_angstrom": 2.574}, "Te": {"number": 3.197, "median_distance_angstrom": 2.675}}, "Te": {"Ge": {"number": 1.96, "median_distance_angstrom": 2.675}, "Te": {"number": 0.355, "median_distance_angstrom": 2.849}}}, "spectrum": {"note": "Near and below the gap it includes the defect states that so fast a quench leaves. There one cell's transition can dominate, and so coarse a mesh can exaggerate it. Points that those lowest transitions dominate are left out.", "photon_energy_ev": [1.0, 1.5, 2.0, 2.5, 3.0, 3.5], "epsilon_2": [7.594, 11.894, 13.965, 14.45, 14.653, 14.283]}, "each_cells_hse06_gap_between_levels_at_gamma_ev": [0.705, 0.569, 0.785, null], "hse06_shift_of_the_spectrum_ev": 0.276, "each_cells_refractive_index": [4.473, 4.318, 4.596, 4.58], "notes_on_the_results": {"why_null": "Values of youngs_modulus_gpa and reuss_lower_bound_on_youngs_modulus_gpa that aren't known to be sound are left out.", "remarks": ["3 of the 6 melts showed Bragg peaks at first, and ended amorphous only when cooled again, faster.", "2 of the 6 melts ended with crystallites or stacked layers, and are left out.", "Cell 1 gave no response to a field. As VASP had left it, its ε∞ was very uneven or far too large, as a level in the gap can make it, and is left out.", "Cell 4 gave no response to a field. As VASP had left it, its gap in r²SCAN is under 0.25 eV, which is too narrow for a finite field.", "HSE06's highest filled and lowest empty levels at Γ may be a defect's.", "HSE06's shift is how much further apart it puts the six levels on each side of the gap, on average, than r²SCAN does.", "Tauc's line is fitted to the cells' mean r²SCAN spectrum of independent electrons, raised by HSE06's shift, where α is 100,000 to 400,000 cm⁻¹.", "The cells that have a spectrum have a mean density of 5.419 g/cm³.", "These cells' mean spectrum absorbs at the index's wavelength (α is about 50,000 cm⁻¹), so that figure is the real part."]}, "run_times": ["melt and quench on a learned NEP in LAMMPS, and an anneal on PET-MAD-S 1.6, 6 runs (100 atoms): 1,000 to 1,334 s each on 4 vCPUs (AMD EPYC).", "r²SCAN+rVV10 relaxation in our DFT code, 4 runs (100 atoms): 80 to 233 s each on 8 vCPUs (AMD EPYC).", "r²SCAN optical spectrum and HSE06 levels in our DFT code, 4 runs (100 atoms): 122 to 462 s each on 16 vCPUs (AMD EPYC, Intel Xeon)."]}